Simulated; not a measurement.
{"formula": "La2Ir4ZnSi3", "space_group": "P-4m2", "property": "electric field gradients and quadrupole couplings", "method": {"name": "r²SCAN", "program": "dft", "known_error": "These runs use's own PAW data, which differ from the ground state's."}, "notes": ["The gradients are for atoms at rest. Vzz is the tensor's principal value of largest size. A coupling is the size of eQVzz/h, for the isotope's tabulated quadrupole moment Q (Stone, IAEA, INDC(NDS)-0833, 2021). A site's number counts its element's sites in the structure's order.", "Spin–orbit coupling is left out, which can move the gradients at and beside Ir. In our tests it moved some heavy elements' by next to nothing, and Bi's in Bi₂Se₃ by over half."], "caution": "Some of these results are doubtful; see the notes after them.", "values": {"sites": {"La": {"Vzz_1e21_V_per_m2": -5.69, "asymmetry": 0.64, "isotope": "139La", "quadrupole_coupling_size_MHz": 28.3, "highest_NQR_line_MHz": 5.81}, "Ir1": {"Vzz_1e21_V_per_m2": 8.05, "asymmetry": 0.0, "Vzz_axis": "along c", "isotope": "191Ir", "quadrupole_coupling_size_MHz": 159, "highest_NQR_line_MHz": 79.4}, "Ir2": {"Vzz_1e21_V_per_m2": 8.17, "asymmetry": 0.0, "Vzz_axis": "along c", "isotope": "191Ir", "quadrupole_coupling_size_MHz": 161, "highest_NQR_line_MHz": 80.6}, "Ir3": {"Vzz_1e21_V_per_m2": 25.0, "asymmetry": 0.12, "Vzz_axis": "at right angles to c", "isotope": "191Ir", "quadrupole_coupling_size_MHz": 493, "highest_NQR_line_MHz": 247}, "Zn": {"Vzz_1e21_V_per_m2": 1.75, "asymmetry": 0.0, "isotope": "67Zn", "quadrupole_coupling_size_MHz": 5.15, "highest_NQR_line_MHz": 1.55}, "Si1": {"Vzz_1e21_V_per_m2": -1.66, "asymmetry": 0.0}, "Si2": {"Vzz_1e21_V_per_m2": -1.95, "asymmetry": 0.15}}}, "structure": {"cell": {"a": 4.193, "c": 10.105}, "sites": [["La", "2g", 0, 0.5, 0.2549], ["Ir", "1a", 0, 0, 0], ["Ir", "1b", 0.5, 0.5, 0], ["Ir", "2g", 0, 0.5, 0.6356], ["Zn", "1c", 0.5, 0.5, 0.5], ["Si", "1d", 0, 0, 0.5], ["Si", "2g", 0, 0.5, 0.8754]], "relaxed_in": "r²SCAN", "starting_structure": "a calculated one from the Alexandria database"}, "ground_state": {"method": "r²SCAN", "program": "dft", "energy_above_hull_meV_per_atom": 7, "magnetic_order": "none"}, "notes_on_the_results": {"notes": ["By Löwdin's projections in the DFT code, Ir1's d orbitals hold 8.08 electrons, and dxy + dx²−y² − (dxz + dyz)/2 − dz² is −0.22, with z along the axis of Vzz; Ir2's d orbitals hold 8.08 electrons, and dxy + dx²−y² − (dxz + dyz)/2 − dz² is −0.21, with z along the axis of Vzz; Ir3's d orbitals hold 8.24 electrons, and dxy + dx²−y² − (dxz + dyz)/2 − dz² is −0.13, with z along the axis of Vzz. These counts move charge from anions to cations, so they compare only between sites with like neighbours, and to about 0.03 electron. A positive imbalance makes Vzz more positive, but uneven p orbitals, which aren't counted, often outweigh it.", "The gradient at Ir1, Ir2 and Ir3 is less sure than the known error says.", "At La, Zn, Si1 and Si2, a coarser mesh of k-points may change the gradient by up to a quarter, or by 0.04 × 10²¹ V/m² where it is small."]}, "run_times": {"this_property": ["r²SCAN single point with electric field gradients (10 atoms, 2,250 k-points): 2.0 min on 4 vCPUs (Intel Xeon).", "r²SCAN single point with electric field gradients on a coarser k-mesh as a check (10 atoms, 1,024 k-points): 44 s on 4 vCPUs (Intel Xeon).", "r²SCAN single point (10 atoms, 486 k-points): 37 s on 4 vCPUs (AMD EPYC).", "Together these used 13 vCPU-minutes."]}}